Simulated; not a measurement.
{"formula": "TlPbScCl6", "space_group": "P-31c", "property": "refractive index and optical absorption", "method": {"name": "r²SCAN+rVV10 by independent particles, moved to HSE06's gap, without excitons, local fields, phonons or spin–orbit coupling", "program": "dft", "known_error": "In our tests on 54 crystals with direct gaps over 1.2 eV, it missed the refractive index measured below the gap by 3% on average, while Abbe numbers were about a quarter too high, and absorption near the edge was often only half the measured."}, "notes": ["If p, d or f levels of Tl and Pb form a band edge, spin–orbit coupling mixes them, which can shrink the spread between polarisations.", "The onsets share the error of HSE06's gap. In our tests on ten halides of Tl or Pb, HSE06 without spin–orbit coupling missed the measured gap by 0.3 eV on average, either way.", "In our tests on five halides of Tl or Pb, HSE06's gap with the coupling was 0.4 to 1.0 eV narrower than the measured one.", "The remaining notes are on the crystal's structure and ground state.", "The gap of a halide in r²SCAN+rVV10 is typically 25 to 35% too narrow, by our tests.", "With spin–orbit coupling a gap in r²SCAN+rVV10 is usually too narrow, so it needn't be nearer the real one than the gap without."], "caution": "Some of these results are doubtful; see the notes after them.", "values": {"refractive_index_at_long_wavelengths": 1.89, "electronic_permittivity": 3.58, "refractive_index_at_589_nm": 1.95, "refractive_index_at_589_nm_by_polarisation": {"across c": 1.97, "along c": 1.9}, "birefringence_at_long_wavelengths": 0.063, "birefringence_at_589_nm": 0.073, "abbe_number": 23, "onset_of_direct_absorption_at_1_per_μm_eV": 4.55, "onset_above_band_gap_eV": 0.07, "onset_of_direct_absorption_at_10_per_μm_eV": 4.73, "direct_absorption_at_589_nm_per_μm": 0, "efficiency_of_an_ideal_solar_cell_0.5_μm_thick_by_direct_absorption_percent": 0.0}, "structure": {"cell": {"a": 7.132, "c": 12.541}, "sites": [["Tl", "2b", 0, 0, 0], ["Pb", "2c", "1/3", "2/3", 0.25], ["Sc", "2d", "2/3", "1/3", 0.25], ["Cl", "12i", 0.0405, 0.392, 0.6337]], "relaxed_in": "r²SCAN+rVV10", "starting_structure": "a calculated one from the Alexandria database"}, "ground_state": {"method": "r²SCAN+rVV10", "program": "dft", "energy_above_hull_meV_per_atom": 44, "magnetic_order": "none"}, "notes_on_the_results": {"notes": ["Every transition is moved up by 0.91 eV, which makes the least direct gap 4.55 eV, as in HSE06. The band gap in HSE06 is 4.48 eV, and without phonons nothing is absorbed between the two.", "The transition across r²SCAN+rVV10's least direct gap, at Γ, is allowed: its Kane energy 2|p|²/m is 1.32 eV, as a mean over polarisations (2.0 across c and 0.00 along c). That is summed over the 2 transitions within about 0.03 eV of the lowest.", "Some polarisation reaches 1 per μm at 4.55 eV, and at 4.73 eV all of them do, a spread of 0.18 eV. By axis, it is first reached at 4.55 eV across c and 4.73 eV along c.", "Up to 12 eV, the mean ε₂, smoothed by 0.1 eV, has peaks of 3.5 at 5.0 eV, 5.3 at 6.5 eV, 7.4 at 7.7 eV and 1.6 at 9.8 eV.", "Spin–orbit coupling, which is left out, narrows the least direct gap by 0.37 eV, and may move the onsets by as much."]}, "run_times": {"this_property": ["HSE06 single point with band energies (18 atoms, 12 k-points, bands at 4 k-points): 74 s on 16 vCPUs (Intel Xeon).", "r²SCAN+rVV10 single point with independent-particle optics (18 atoms, 48 k-points, 187 bands, k·p interpolation between the k-points): 94 s on 4 vCPUs (Intel Xeon).", "r²SCAN+rVV10 single point with independent-particle optics (18 atoms, 48 k-points, 1 k-point for the optics, 57 empty bands): 47 s on 4 vCPUs (Intel Xeon).", "Together these used 29 vCPU-minutes."]}}